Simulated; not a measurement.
{"material": "Fd-3m PrPt₂(110) on Pm-3m PrMg(110)", "family": "joints between two conductors", "design": {"substrate": "PrMg", "film": "PrPt2", "fit": 1}, "method": "One abrupt interface between two stoichiometric slabs in vacuum, at 0 K, with the film strained to the substrate. Indices are on the axes of each space group's standard setting. Each crystal was relaxed beforehand in r²SCAN+rVV10 in VASP. The learned potential PET-MAD ranked its faces and endings, and with D3 chose the arrangement, and but for magnetic metals and some other magnets set the film's thinning and inner displacements and each slab's far face, which DFT holds as they are. r²SCAN+rVV10 in our DFT code (PAW, 480 eV, dipole correction) relaxed up to 6 Å on each side of the interface, and the same atoms of each slab alone, for up to three pairs of endings. The values are those of the pair with the highest work of separation less the cost of its two cuts, which is the potential's less what the bare slabs gain in DFT.", "check_against_measurements": {"summary": "The works were compared with published values for 30 pairs. The 6 pairs of solid elements, whose values rest on estimated surface energies, were 0.27 J/m² off (root mean square), but the 24 of a metal on a carbide, nitride or boride, mostly measured as liquid drops and then raised by 28% (the median by which the solid metals' calculated surface energies exceed their liquids' measured surface tensions), were 1.3 J/m² too high on average, and their differences hardly beat predicting none (1.15 against 1.26 J/m²). The work functions of 41 faces, nearly all of elements, were 0.31 eV off, and 0.11 eV too low on average. Works between other compounds, and the distance, are unchecked. About a fifth of the library was added after this comparison: most of its magnets, ordered alloys and semimetals, every crystal of over 24 atoms, and those with Pr, Nd or a noble gas.", "properties": {"work of separation": {"bar": "missed, with an error in a change of 1.18 J/m², against a bar of 0.45 and 1.44 for predicting no change", "least_change_taken_as_resolved": "1.45 J/m²"}, "contact potential": {"bar": "missed, with an error in a change of 0.41 eV, against a bar of 0.30 and 0.82 for predicting no change", "least_change_taken_as_resolved": "0.45 eV"}}}, "warnings": ["The 4f electrons of Pr are held in the core, as for a trivalent atom, by pslibrary's PAW files with an added f projector that was set by agreement with VASP.", "Nothing tests how far the two crystals would react in time, or whether this interface could be grown. Other faces, endings or oxygen contents can give very different values."], "caution": "Some of these results are doubtful; see the notes after them.", "substrate": {"formula": "PrMg", "space_group": "Pm-3m", "lattice_lengths_A": [3.909, 3.909, 3.909], "face": "(110)", "cells_in_the_ending": 1, "outer_planes_before_relaxing": "PrMg, PrMg at 2.8 Å", "on_the_relaxed_bare_face": "each element's outermost atom lies at a depth of 0.0 Å for Mg and 0.2 Å for Pr", "bare_work_function_eV": 3.52}, "film": {"formula": "PrPt2", "space_group": "Fd-3m", "lattice_lengths_A": [7.769, 7.769, 7.769], "face": "(110)", "cells_in_the_ending": 1, "outer_planes_before_relaxing": "Pt₂, Pr₂Pt₂ at 1.4 Å, Pt₂ at 2.7 Å", "on_the_relaxed_bare_face": "each element's outermost atom lies at a depth of 0.0 Å for Pr and 0.2 Å for Pt", "note": "The lattice lengths are the unstrained crystal's, and the bare levels the strained film's.", "bare_work_function_eV": 3.62}, "fit": "1 cell of PrPt₂(110) on 2 of PrMg(110), with [1-10] along [1-10], in 43.2 Å² and 50 atoms; the film is strained by +0.7% and +0.7% in the plane and −0.4% along its normal", "values": {"work_of_separation_J_per_m2": 2.94, "shortest_distance_across_A": 2.61, "contact_potential_eV": 0.1}, "standard_errors": {}, "definitions": {"work_of_separation_J_per_m2": "The energy to part the interface into two relaxed slabs, with the film still strained.", "shortest_distance_across_A": "The shortest distance between an atom of the substrate and one of the film.", "contact_potential_eV": "The film's work function less the substrate's, on the bare faces that join."}, "search": ["the learned potential PET-MAD, with D3's dispersion, relaxed 30 placings of 3 pairs of endings, and has a work of separation of 2.88 J/m² for this one", "PrMg ends, before relaxing and in one cell of its face, in PrMg, PrMg at 2.8 Å", "PrPt₂ ends, before relaxing and in one cell of its face, in Pt₂, Pr₂Pt₂ at 1.4 Å, Pt₂ at 2.7 Å", "the potential has no spin, and was given La in place of Pr"], "other_endings": ["in the same DFT with PrPt₂ ending in Pt, Pr₂Pt₂ at 1.4 Å, Pt₂ at 2.7 Å (the cut goes through a plane of Pt₂, and leaves it partly filled, with Pt), which ranks 0.27 J/m² behind: contact potential +0.41 eV and work of separation 2.63 J/m², with a bare work function of 3.94 eV for PrPt₂ and Pt–Mg nearest across (its joined cell's furthest atom, of Pr, moved 0.59 Å)", "in the same DFT with PrPt₂ ending in Pr₂Pt₂, Pt₂ at 1.4 Å, Pr₂Pt₂ at 2.7 Å, which ranks 1.03 J/m² behind: contact potential −0.48 eV and work of separation 1.94 J/m², with a bare work function of 3.04 eV for PrPt₂ and Pt–Mg nearest across (its joined cell's furthest atom, of Mg, moved 1.20 Å; less sure, for a rearranged joined cell)"], "bonding": "shortest distance across 2.61 Å (Pt–Mg, the film's atom first); contacts within 1.17 times their covalent radii and 0.7 Å of both atoms' shortest: Pt–Mg 4.6 per nm² at 2.61–2.62 Å, Pt–Pr 11.6 per nm² at 2.92–3.02 Å, Pr–Pr 4.6 per nm² at 3.71 Å", "structure": {"cell_A": [[0.0, 5.529, 0.0], [-7.819, 0.0, 0.0], [0.0, 0.0, 40.32]], "symbols": "Pr Mg Pr Mg Pr Mg Pr Mg Pr Mg Pr Mg Pr Mg Pr Mg Pr Mg Pr Mg Pr Pr Pt Pt Pt Pt Pr Pr Pt Pt Pt Pt Pr Pr Pt Pt Pt Pt Pr Pr Pt Pt Pt Pt Pr Pr Pt Pt Pt Pt", "substrate_atoms": 20, "positions_from_the_learned_potential_A": [[-3.91, 5.52, 7.33], [-1.96, 2.76, 7.35], [-3.91, 2.77, 10.07], [-1.95, 0.0, 10.04], [-3.91, 0.0, 12.88], [-1.95, 2.76, 12.88], [-3.9, 2.85, 15.65], [-2.05, 0.1, 15.8], [-3.92, 0.01, 19.07], [-1.92, 2.71, 18.38], [-0.0, 5.52, 7.33], [-5.87, 2.76, 7.35], [-0.0, 2.77, 10.07], [-5.86, 0.0, 10.04], [0.0, 0.0, 12.88], [-5.86, 2.76, 12.88], [-0.0, 2.84, 15.55], [-5.76, 0.07, 15.81], [-0.02, 0.02, 18.48], [-5.91, 2.86, 18.38], [-6.67, 1.41, 32.99], [-1.21, 4.17, 32.99], [-3.93, 0.02, 32.49], [-3.93, 2.79, 32.49], [-6.17, 4.17, 31.85], [-1.7, 1.4, 31.84], [-2.9, 4.17, 30.05], [-4.95, 1.4, 30.05], [-0.01, 2.78, 30.2], [-0.02, 0.02, 30.2], [-1.94, 1.4, 28.79], [-5.91, 4.16, 28.79], [-6.86, 1.4, 27.41], [-0.99, 4.17, 27.41], [-3.93, 0.02, 27.41], [-3.92, 2.78, 27.41], [-5.88, 4.17, 26.04], [-1.97, 1.4, 26.04], [-2.93, 4.15, 24.65], [-4.93, 1.41, 24.66], [-0.02, 2.79, 24.66], [-0.01, 0.02, 24.65], [-1.95, 1.41, 23.31], [-5.9, 4.15, 23.31], [-6.74, 1.48, 21.75], [-1.12, 4.1, 21.75], [-3.93, 0.03, 22.02], [-3.92, 2.79, 21.88], [-6.06, 4.3, 20.58], [-1.8, 1.28, 20.58]], "relaxed_positions_A": [[-3.91, 5.52, 7.33], [-1.96, 2.76, 7.35], [-3.91, 2.77, 10.07], [-1.95, 0.0, 10.04], [-3.91, 0.0, 12.88], [-1.95, 2.76, 12.88], [-3.91, 2.79, 15.63], [-2.02, 0.02, 15.77], [-3.92, 0.01, 18.99], [-1.99, 2.74, 18.41], [-0.0, 5.52, 7.33], [-5.87, 2.76, 7.35], [-0.0, 2.77, 10.07], [-5.86, 0.0, 10.04], [0.0, 0.0, 12.88], [-5.86, 2.76, 12.88], [-0.0, 2.79, 15.55], [-5.8, 0.04, 15.77], [-0.01, 0.01, 18.5], [-5.84, 2.81, 18.41], [-6.66, 1.41, 32.91], [-1.2, 4.17, 32.92], [-3.93, 0.02, 32.42], [-3.93, 2.79, 32.42], [-6.16, 4.17, 31.77], [-1.7, 1.41, 31.76], [-2.9, 4.17, 29.98], [-4.95, 1.4, 29.98], [-0.01, 2.78, 30.13], [-0.02, 0.02, 30.13], [-1.94, 1.4, 28.72], [-5.9, 4.17, 28.72], [-6.86, 1.4, 27.34], [-0.99, 4.17, 27.33], [-3.92, 0.02, 27.33], [-3.92, 2.79, 27.33], [-5.88, 4.17, 25.96], [-1.97, 1.4, 25.97], [-2.93, 4.15, 24.59], [-4.91, 1.41, 24.59], [-0.01, 2.78, 24.59], [-0.01, 0.02, 24.6], [-1.95, 1.4, 23.27], [-5.9, 4.17, 23.27], [-6.72, 1.45, 21.74], [-1.12, 4.12, 21.74], [-3.92, 0.02, 21.96], [-3.92, 2.78, 21.89], [-6.03, 4.28, 20.57], [-1.81, 1.28, 20.57]], "largest_force_eV_per_A": 0.022}, "notes_on_the_results": {"warnings": ["Alone, the slab of PrPt₂ has rearranged, moving an atom of Pr by 1.5 Å. Its bare levels are that slab's, and the work is measured against it."]}, "run_times": ["structure search with the learned potential PET-MAD and D3 (50 atoms): 178 s on 16 vCPUs (AMD EPYC).", "r²SCAN+rVV10 relaxation of a slab in our DFT code, 7 runs (20 to 50 atoms): 35 to 188 s each on 16 vCPUs (AMD EPYC, Intel Xeon).", "r²SCAN+rVV10 single point of a slab in our DFT code, 7 runs (20 to 50 atoms): 18 to 104 s each on 16 vCPUs (AMD EPYC)."]}